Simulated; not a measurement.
{"formula": "Ba2MgAu4Sb3", "space_group": "P-4m2", "property": "plasma frequency and Fermi velocity", "method": {"name": "r²SCAN+rVV10", "program": "The DFT code and BoltzTraP2 26.3.1", "known_error": "In our tests on 28 metals, its plasma frequencies missed the measured ones by 13% in the median and were mostly too high, most of all in the magnets Fe and FeSn, at 1.7 and 2.6 times the measured."}, "notes": ["BoltzTraP2 interpolated the bands from 1350 irreducible k-points. The sums over the Fermi surface are at 300 K, without spin–orbit coupling. The plasma frequency is Drude's, unscreened. All electrons are taken to have one mean free path λ, which isn't calculated. Correlations that make electrons heavier are left out."], "structure": {"cell": {"a": 4.747, "c": 11.381}, "sites": [["Ba", "2g", 0, 0.5, 0.2644], ["Mg", "1a", 0, 0, 0], ["Au", "1c", 0.5, 0.5, 0.5], ["Au", "1d", 0, 0, 0.5], ["Au", "2g", 0, 0.5, 0.8723], ["Sb", "1b", 0.5, 0.5, 0], ["Sb", "2g", 0, 0.5, 0.6321]], "relaxed_in": "r²SCAN+rVV10", "starting_structure": "a calculated one from the Alexandria database"}, "values": {"plasma_frequency_eV": 3.4, "rms_fermi_velocity_1e5_m_per_s": 5.74, "resistivity_times_mean_free_path_1e-16_ohm_m2": 27.1, "lowest_plasma_frequency_eV": 2.7, "highest_plasma_frequency_eV": 3.69, "resistivity_times_mean_free_path_along_best_axis_1e-16_ohm_m2": 22.1, "resistivity_times_mean_free_path_along_worst_axis_1e-16_ohm_m2": 49.6}, "ground_state": {"method": "r²SCAN+rVV10", "program": "dft", "energy_above_hull_meV_per_atom": 91, "magnetic_order": "none"}, "notes_on_the_results": {"notes": ["The plasma frequency is 3.69 eV in the ab plane and 2.70 along c, with a root mean square of 3.40. On their own k-mesh, these sums have 0.34 states per eV and atom at the Fermi level.", "The resistivity times λ is 22.1 × 10⁻¹⁶ Ω m² in the ab plane and 49.6 along c, with a harmonic mean of 27.1."]}, "run_times": {"this_property": ["r²SCAN+rVV10 single point with band energies, 10 runs (10 atoms, 196 k-points): from 15 s (bands at 40 k-points) to 60 s (bands at 320 k-points) on 16 vCPUs, summing to 7.0 min.", "BoltzTraP2, band interpolation and Boltzmann transport, 5 runs (10 atoms): from 4 s (5 bands, 92 irreducible k-points) to 13 s (5 bands, 1,350 irreducible k-points) on 4 vCPUs (AMD EPYC), summing to 31 s.", "Together these used 1.9 vCPU-hours."]}}